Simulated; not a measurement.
{"formula": "Y3Zn2In3", "space_group": "Cmcm", "property": "plasma frequency and Fermi velocity", "method": {"name": "r²SCAN", "program": "The DFT code and BoltzTraP2 26.3.1", "known_error": "In our tests on 28 metals, its plasma frequencies missed the measured ones by 13% in the median and were mostly too high, most of all in the magnets Fe and FeSn, at 1.7 and 2.6 times the measured."}, "notes": ["BoltzTraP2 interpolated the bands from 258 irreducible k-points. The sums over the Fermi surface are at 300 K, without spin–orbit coupling. The plasma frequency is Drude's, unscreened. All electrons are taken to have one mean free path λ, which isn't calculated. Correlations that make electrons heavier are left out.", "These are the figures of the magnetic order that is given, and can change much with that order."], "caution": "The crystal's structure or ground state is in some doubt; see the notes after the results.", "structure": {"cell": {"a": 4.532, "b": 11.025, "c": 15.282}, "sites": [["Y", "4c", 0, 0.1432, 0.25], ["Y", "8f", 0, 0.4174, 0.1131], ["Zn", "8f", 0, 0.2909, 0.6063], ["In", "4c", 0, 0.854, 0.25], ["In", "8f", 0, 0.1217, 0.0387]], "relaxed_in": "r²SCAN", "starting_structure": "a calculated one from the Alexandria database"}, "values": {"plasma_frequency_eV": 2.55, "rms_fermi_velocity_1e5_m_per_s": 3.84, "resistivity_times_mean_free_path_1e-16_ohm_m2": 30.7, "lowest_plasma_frequency_eV": 2.06, "highest_plasma_frequency_eV": 3.0, "resistivity_times_mean_free_path_along_best_axis_1e-16_ohm_m2": 22.8, "resistivity_times_mean_free_path_along_worst_axis_1e-16_ohm_m2": 49.7, "spin_polarisation_of_current_percent": -1}, "ground_state": {"method": "r²SCAN", "program": "dft", "energy_above_hull_meV_per_atom": 43, "magnetic_order": "ferromagnetic"}, "notes_on_the_results": {"notes": ["The plasma frequency is 3.00 eV along a, 2.52 along b and 2.06 along c, with a root mean square of 2.55.", "The resistivity times λ is 22.8 × 10⁻¹⁶ Ω m² along a, 29.7 along b and 49.7 along c, with a harmonic mean of 30.7.", "The mean plasma frequency is 1.79 eV for the majority spin and 1.82 eV for the minority spin, which add in squares. In these sums the two spins have 0.25 and 0.15 states per eV and atom, with root-mean-square velocities of 3.41 and 4.46 × 10⁵ m/s. With one relaxation time, the current's spin polarisation is 1%, in favour of the minority spin.", "The remaining notes are on the crystal's structure and ground state.", "DFT often gives a metal weak moments that the real one lacks, so this one's may not be real."]}, "run_times": {"this_property": ["r²SCAN single point with band energies, 5 runs (16 atoms, 300 k-points, spin-polarised): from 41 s (bands at 134 k-points) to 4.1 min (bands at 320 k-points) on 16 vCPUs, summing to 10 min.", "BoltzTraP2, band interpolation and Boltzmann transport, 3 runs (16 atoms): from 4 s (19 bands, 50 irreducible k-points) to 5 s (20 bands, 134 irreducible k-points) on 4 vCPUs (AMD EPYC), summing to 13 s.", "Together these used 2.8 vCPU-hours."]}}